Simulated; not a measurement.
{"formula": "C18H14Cl2N2Zn", "space_group": "P-1", "property": "Bader charges", "method": {"name": "r²SCAN+rVV10, with Bader's analysis of the density", "program": "our DFT code", "known_error": "In our tests on over 100 crystals, our DFT code's and VASP's mean charges of an element differed by 0.01 e in the median, and by about 0.3 e at most, in perchlorates, where our DFT code's match a calculation with all the electrons."}, "notes": ["Sites are numbered by element in the order of the structure's list, and are given only where an element's atoms differ by 0.05 e or more.", "A Bader charge is not an oxidation state: in a salt it's usually smaller, and in an alloy it also counts how the atoms share the space.", "Our own script averages the atoms' charges, and gives any maximum of the density on a bond between two like atoms of a non-metal or metalloid to those atoms.", "The remaining notes are on the crystal's structure and ground state.", "In a crystal of molecules, the gap in r²SCAN+rVV10 was typically 35 to 45% narrower than by G₀W₀ in our tests."], "structure": {"cell": {"a": 8.508, "b": 9.359, "c": 10.799, "alpha": 79.79, "beta": 72.51, "gamma": 73.14}, "sites": [["N", "2i", 0.0002, 0.0502, 0.2405], ["N", "2i", 0.094, 0.6723, 0.5684], ["H", "2i", 0.0302, 0.2211, 0.5709], ["H", "2i", 0.0966, 0.6647, 0.9979], ["H", "2i", 0.1307, 0.5907, 0.2682], ["H", "2i", 0.1776, 0.6281, 0.7905], ["H", "2i", 0.1901, 0.2134, 0.8784], ["H", "2i", 0.2417, 0.8614, 0.6515], ["H", "2i", 0.3324, 0.0114, 0.1474], ["H", "2i", 0.3758, 1.0231, 0.7218], ["H", "2i", 0.3442, 0.3671, 0.3308], ["H", "2i", 0.409, 0.6491, 0.9247], ["H", "2i", 0.3989, 0.4164, 0.8541], ["H", "2i", 0.4396, 0.7836, 0.2936], ["H", "2i", 0.5227, 0.8218, -0.001], ["H", "2i", 0.4986, 0.2281, 0.4958], ["Zn", "2i", 0.0917, 0.1967, 0.2994], ["C", "2i", 0.0385, 0.8484, 0.1121], ["C", "2i", 0.0691, 0.6832, 0.4511], ["C", "2i", 0.1054, 0.9468, 0.1565], ["C", "2i", 0.1503, 0.7409, 0.0277], ["C", "2i", 0.1382, 0.1397, 0.8438], ["C", "2i", 0.1646, 0.9434, 0.7193], ["C", "2i", 0.1583, 0.577, 0.3617], ["C", "2i", 0.216, 0.5531, 0.6037], ["C", "2i", 0.2397, 0.0361, 0.759], ["C", "2i", 0.2504, 0.5425, 0.7251], ["C", "2i", 0.2814, 0.9366, 0.1136], ["C", "2i", 0.2764, 0.4537, 0.3962], ["C", "2i", 0.3218, 0.732, 0.9886], ["C", "2i", 0.3094, 0.4391, 0.5186], ["C", "2i", 0.3736, 0.4239, 0.7602], ["C", "2i", 0.3869, 0.8311, 0.0313], ["C", "2i", 0.4323, 0.3169, 0.5591], ["C", "2i", 0.4647, 0.31, 0.6772], ["Cl", "2i", 0.1836, 0.3461, 0.1214], ["Cl", "2i", 0.2898, 0.0657, 0.4026]], "relaxed_in": "r²SCAN+rVV10", "starting_structure": "a measured one from the Crystallography Open Database"}, "values": {"mean_charges_e": {"N": -1.35, "H": 0.09, "Zn": 1.19, "C": 0.09, "Cl": -0.69}, "charges_of_unlike_sites_e": {"H1": 0.11, "H2": 0.09, "H3": 0.1, "H4": 0.06, "H5": 0.1, "H6": 0.08, "H7": 0.08, "H8": 0.11, "H9": 0.1, "H10": 0.06, "H11": 0.07, "H12": 0.08, "H13": 0.09, "H14": 0.07, "C1": -0.01, "C2": 0.55, "C3": 0.46, "C4": -0.03, "C5": -0.03, "C6": 0.57, "C7": -0.01, "C8": 0.46, "C9": 0.0, "C10": -0.03, "C11": -0.03, "C12": -0.03, "C13": -0.03, "C14": 0.0, "C15": -0.04, "C16": -0.04, "C17": -0.03, "C18": -0.03}, "mean_basin_volumes_Å3": {"N": 13.6, "H": 6.3, "Zn": 11.4, "C": 10.6, "Cl": 34.2}}, "ground_state": {"method": "r²SCAN+rVV10", "program": "our DFT code", "energy_above_hull_meV_per_atom": 175, "magnetic_order": "none"}, "notes_on_the_results": {"notes": ["The remaining notes are on the crystal's structure and ground state.", "Its volume ends 7% smaller than in the measured structure from which it began. The calculation leaves out thermal and zero-point expansion."]}, "run_times": {"this_property": ["Our DFT code, r²SCAN+rVV10 single point with Bader charges (74 atoms, 60 k-points): 89 s on 16 vCPUs (Intel Xeon)."]}}